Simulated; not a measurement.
{"series": "recombinative desorption, as the site's atoms change (reaction: H* + H* → H₂(g); crystal: Si₀.₇₅Ge₀.₂₅; face: (001)-2×1; cover of the other sites: H; site: the two atoms of one dimer; strain: that of growth on Si)", "what_changes": "the site's atoms", "about": "These values are gathered from the members' own records, and the series may have further members that aren't given here. A pair of members is compared in the methods that have both. The methods disagree on it if two put it in opposite orders, each by more than any stated margin, and it's otherwise too close to tell if one is within that margin. Signs are counted likewise. A percentage is null where the mean size is within the margin. Agreement between methods doesn't show that they're right.", "quantities": [{"quantity": "the barrier from the lowest earlier minimum on the surface to the saddle, in eV", "methods_and_checks": ["Plane-wave PAW DFT on slabs in the DFT code, with no zero-point terms. A learned potential proposed the structures, r²SCAN+rVV10 converged them, and any other method is a single point on those. This sort of step missed our check against measurements. Against 6 measured barriers to the desorption of H₂ from Si, Ge and diamond, and of HCl and HBr from Ge, with zero-point terms added and the lowest of our mechanisms for each, r²SCAN+rVV10 was off by 0.33 eV on average (15% of their mean size), and too high in 4. On the same structures the error was 0.34 eV (15%) in HSE06-D3(BJ), 0.43 eV (19%) in rev-vdW-DF2, 0.49 eV (21%) in RPBE. Of 8 differences over 0.3 eV between those cases, r²SCAN+rVV10 had the right sign in 8, and was off by 0.63 eV (39%) on average. Most of the references rest on desorption peaks with an assumed prefactor, and are uncertain by about 15%. The largest misses, on diamond, are each for one mechanism. RPBE has no dispersion term, so can put a state that dispersion binds, as it does a large adsorbed molecule, far too high. The methods' agreement is therefore also counted without it. A value “on a cluster” is a hybrid's on the slab, corrected to the named method on a cluster that is cut from it, and so isn't independent of that hybrid's."], "members": [{"member": "at the two atoms of one dimer (Ge–H and Ge–H)", "r²SCAN+rVV10": 2.27, "CCSD(T) on a cluster": 2.52, "HSE06-D3(BJ)": 2.28, "rev-vdW-DF2": 2.01, "RPBE": 2.05, "ωB97M-V": 2.56}, {"member": "at the two atoms of one dimer (Si–H and Ge–H)", "note": "Its own record lists a doubt.", "r²SCAN+rVV10": 2.27, "CCSD(T) on a cluster": 2.53, "HSE06-D3(BJ)": 2.27, "rev-vdW-DF2": 2.05, "RPBE": 2.07, "ωB97M-V": 2.53}, {"member": "at the two atoms of one dimer (Si–H and Si–H)", "r²SCAN+rVV10": 2.68, "CCSD(T) on a cluster": 2.93, "HSE06-D3(BJ)": 2.64, "rev-vdW-DF2": 2.5, "RPBE": 2.52, "ωB97M-V": 2.92}], "agreement": {"margin": 0.03, "all methods but CCSD(T) on a cluster and RPBE": {"on_each_member's_sign": {"agree": 3, "disagree": 0}, "on_each_pair's_order": {"agree": 2, "disagree": 0, "too_close_to_tell": 1}}, "all methods": {"on_each_member's_sign": {"agree": 3, "disagree": 0}, "on_each_pair's_order": {"agree": 2, "disagree": 0, "too_close_to_tell": 1}}, "HSE06-D3(BJ) against r²SCAN+rVV10": {"on_each_member's_sign": {"agree": 3, "disagree": 0}, "on_each_pair's_order": {"agree": 2, "disagree": 0, "too_close_to_tell": 1}, "mean_difference": -0.01, "mean_absolute_difference_as_percent_of_the_mean_size": 0.7, "mean_absolute_difference_in_changes_between_members_as_percent_of_their_mean_size": 12.2}, "rev-vdW-DF2 against r²SCAN+rVV10": {"on_each_member's_sign": {"agree": 3, "disagree": 0}, "on_each_pair's_order": {"agree": 2, "disagree": 0, "too_close_to_tell": 1}, "mean_difference": -0.22, "mean_absolute_difference_as_percent_of_the_mean_size": 9.1, "mean_absolute_difference_in_changes_between_members_as_percent_of_their_mean_size": 19.5}, "ωB97M-V against r²SCAN+rVV10": {"on_each_member's_sign": {"agree": 3, "disagree": 0}, "on_each_pair's_order": {"agree": 2, "disagree": 0, "too_close_to_tell": 1}, "mean_difference": 0.263, "mean_absolute_difference_as_percent_of_the_mean_size": 10.9, "mean_absolute_difference_in_changes_between_members_as_percent_of_their_mean_size": 12.2}, "CCSD(T) on a cluster against r²SCAN+rVV10": {"on_each_member's_sign": {"agree": 3, "disagree": 0}, "on_each_pair's_order": {"agree": 2, "disagree": 0, "too_close_to_tell": 1}, "mean_difference": 0.253, "mean_absolute_difference_as_percent_of_the_mean_size": 10.5, "mean_absolute_difference_in_changes_between_members_as_percent_of_their_mean_size": 2.4}, "RPBE against r²SCAN+rVV10": {"on_each_member's_sign": {"agree": 3, "disagree": 0}, "on_each_pair's_order": {"agree": 2, "disagree": 0, "too_close_to_tell": 1}, "mean_difference": -0.193, "mean_absolute_difference_as_percent_of_the_mean_size": 8.0, "mean_absolute_difference_in_changes_between_members_as_percent_of_their_mean_size": 14.6}}}, {"quantity": "the largest rise on the whole way from the reactants to the products, any desorption included, in eV", "methods_and_checks": ["Plane-wave PAW DFT on slabs in the DFT code, with no zero-point terms. A learned potential proposed the structures, r²SCAN+rVV10 converged them, and any other method is a single point on those. This sort of step missed our check against measurements. Against 6 measured barriers to the desorption of H₂ from Si, Ge and diamond, and of HCl and HBr from Ge, with zero-point terms added and the lowest of our mechanisms for each, r²SCAN+rVV10 was off by 0.33 eV on average (15% of their mean size), and too high in 4. On the same structures the error was 0.34 eV (15%) in HSE06-D3(BJ), 0.43 eV (19%) in rev-vdW-DF2, 0.49 eV (21%) in RPBE. Of 8 differences over 0.3 eV between those cases, r²SCAN+rVV10 had the right sign in 8, and was off by 0.63 eV (39%) on average. Most of the references rest on desorption peaks with an assumed prefactor, and are uncertain by about 15%. The largest misses, on diamond, are each for one mechanism. RPBE has no dispersion term, so can put a state that dispersion binds, as it does a large adsorbed molecule, far too high. The methods' agreement is therefore also counted without it. A value “on a cluster” is a hybrid's on the slab, corrected to the named method on a cluster that is cut from it, and so isn't independent of that hybrid's."], "members": [{"member": "at the two atoms of one dimer (Ge–H and Ge–H)", "r²SCAN+rVV10": 2.27, "CCSD(T) on a cluster": 2.52, "HSE06-D3(BJ)": 2.28, "rev-vdW-DF2": 2.01, "RPBE": 2.05, "ωB97M-V": 2.56}, {"member": "at the two atoms of one dimer (Si–H and Ge–H)", "note": "Its own record lists a doubt.", "r²SCAN+rVV10": 2.27, "CCSD(T) on a cluster": 2.53, "HSE06-D3(BJ)": 2.27, "rev-vdW-DF2": 2.05, "RPBE": 2.07, "ωB97M-V": 2.53}, {"member": "at the two atoms of one dimer (Si–H and Si–H)", "r²SCAN+rVV10": 2.68, "CCSD(T) on a cluster": 2.93, "HSE06-D3(BJ)": 2.64, "rev-vdW-DF2": 2.5, "RPBE": 2.52, "ωB97M-V": 2.92}], "agreement": {"margin": 0.03, "all methods but CCSD(T) on a cluster and RPBE": {"on_each_member's_sign": {"agree": 3, "disagree": 0}, "on_each_pair's_order": {"agree": 2, "disagree": 0, "too_close_to_tell": 1}}, "all methods": {"on_each_member's_sign": {"agree": 3, "disagree": 0}, "on_each_pair's_order": {"agree": 2, "disagree": 0, "too_close_to_tell": 1}}, "HSE06-D3(BJ) against r²SCAN+rVV10": {"on_each_member's_sign": {"agree": 3, "disagree": 0}, "on_each_pair's_order": {"agree": 2, "disagree": 0, "too_close_to_tell": 1}, "mean_difference": -0.01, "mean_absolute_difference_as_percent_of_the_mean_size": 0.7, "mean_absolute_difference_in_changes_between_members_as_percent_of_their_mean_size": 12.2}, "rev-vdW-DF2 against r²SCAN+rVV10": {"on_each_member's_sign": {"agree": 3, "disagree": 0}, "on_each_pair's_order": {"agree": 2, "disagree": 0, "too_close_to_tell": 1}, "mean_difference": -0.22, "mean_absolute_difference_as_percent_of_the_mean_size": 9.1, "mean_absolute_difference_in_changes_between_members_as_percent_of_their_mean_size": 19.5}, "ωB97M-V against r²SCAN+rVV10": {"on_each_member's_sign": {"agree": 3, "disagree": 0}, "on_each_pair's_order": {"agree": 2, "disagree": 0, "too_close_to_tell": 1}, "mean_difference": 0.263, "mean_absolute_difference_as_percent_of_the_mean_size": 10.9, "mean_absolute_difference_in_changes_between_members_as_percent_of_their_mean_size": 12.2}, "CCSD(T) on a cluster against r²SCAN+rVV10": {"on_each_member's_sign": {"agree": 3, "disagree": 0}, "on_each_pair's_order": {"agree": 2, "disagree": 0, "too_close_to_tell": 1}, "mean_difference": 0.253, "mean_absolute_difference_as_percent_of_the_mean_size": 10.5, "mean_absolute_difference_in_changes_between_members_as_percent_of_their_mean_size": 2.4}, "RPBE against r²SCAN+rVV10": {"on_each_member's_sign": {"agree": 3, "disagree": 0}, "on_each_pair's_order": {"agree": 2, "disagree": 0, "too_close_to_tell": 1}, "mean_difference": -0.193, "mean_absolute_difference_as_percent_of_the_mean_size": 8.0, "mean_absolute_difference_in_changes_between_members_as_percent_of_their_mean_size": 14.6}}}, {"quantity": "the reaction energy, in eV", "methods_and_checks": ["Plane-wave PAW DFT on slabs in the DFT code, with no zero-point terms. A learned potential proposed the structures, r²SCAN+rVV10 converged them, and any other method is a single point on those. This sort of step missed our check against measurements. Against 6 measured barriers to the desorption of H₂ from Si, Ge and diamond, and of HCl and HBr from Ge, with zero-point terms added and the lowest of our mechanisms for each, r²SCAN+rVV10 was off by 0.33 eV on average (15% of their mean size), and too high in 4. On the same structures the error was 0.34 eV (15%) in HSE06-D3(BJ), 0.43 eV (19%) in rev-vdW-DF2, 0.49 eV (21%) in RPBE. Of 8 differences over 0.3 eV between those cases, r²SCAN+rVV10 had the right sign in 8, and was off by 0.63 eV (39%) on average. Most of the references rest on desorption peaks with an assumed prefactor, and are uncertain by about 15%. The largest misses, on diamond, are each for one mechanism. RPBE has no dispersion term, so can put a state that dispersion binds, as it does a large adsorbed molecule, far too high. The methods' agreement is therefore also counted without it. A value “on a cluster” is a hybrid's on the slab, corrected to the named method on a cluster that is cut from it, and so isn't independent of that hybrid's."], "members": [{"member": "at the two atoms of one dimer (Ge–H and Ge–H)", "r²SCAN+rVV10": 1.49, "CCSD(T) on a cluster": 1.56, "HSE06-D3(BJ)": 1.49, "rev-vdW-DF2": 1.11, "RPBE": 0.98, "ωB97M-V": 1.65}, {"member": "at the two atoms of one dimer (Si–H and Ge–H)", "note": "Its own record lists a doubt.", "r²SCAN+rVV10": 1.8, "CCSD(T) on a cluster": 1.88, "HSE06-D3(BJ)": 1.79, "rev-vdW-DF2": 1.46, "RPBE": 1.33, "ωB97M-V": 1.96}, {"member": "at the two atoms of one dimer (Si–H and Si–H)", "r²SCAN+rVV10": 2.18, "CCSD(T) on a cluster": 2.23, "HSE06-D3(BJ)": 2.16, "rev-vdW-DF2": 1.91, "RPBE": 1.79, "ωB97M-V": 2.34}], "agreement": {"margin": 0.03, "all methods but CCSD(T) on a cluster and RPBE": {"on_each_member's_sign": {"agree": 3, "disagree": 0}, "on_each_pair's_order": {"agree": 3, "disagree": 0}}, "all methods": {"on_each_member's_sign": {"agree": 3, "disagree": 0}, "on_each_pair's_order": {"agree": 3, "disagree": 0}}, "HSE06-D3(BJ) against r²SCAN+rVV10": {"on_each_member's_sign": {"agree": 3, "disagree": 0}, "on_each_pair's_order": {"agree": 3, "disagree": 0}, "mean_difference": -0.01, "mean_absolute_difference_as_percent_of_the_mean_size": 0.5, "mean_absolute_difference_in_changes_between_members_as_percent_of_their_mean_size": 2.9}, "rev-vdW-DF2 against r²SCAN+rVV10": {"on_each_member's_sign": {"agree": 3, "disagree": 0}, "on_each_pair's_order": {"agree": 3, "disagree": 0}, "mean_difference": -0.33, "mean_absolute_difference_as_percent_of_the_mean_size": 18.1, "mean_absolute_difference_in_changes_between_members_as_percent_of_their_mean_size": 15.9}, "ωB97M-V against r²SCAN+rVV10": {"on_each_member's_sign": {"agree": 3, "disagree": 0}, "on_each_pair's_order": {"agree": 3, "disagree": 0}, "mean_difference": 0.16, "mean_absolute_difference_as_percent_of_the_mean_size": 8.8, "mean_absolute_difference_in_changes_between_members_as_percent_of_their_mean_size": 0.0}, "CCSD(T) on a cluster against r²SCAN+rVV10": {"on_each_member's_sign": {"agree": 3, "disagree": 0}, "on_each_pair's_order": {"agree": 3, "disagree": 0}, "mean_difference": 0.0667, "mean_absolute_difference_as_percent_of_the_mean_size": 3.7, "mean_absolute_difference_in_changes_between_members_as_percent_of_their_mean_size": 4.3}, "RPBE against r²SCAN+rVV10": {"on_each_member's_sign": {"agree": 3, "disagree": 0}, "on_each_pair's_order": {"agree": 3, "disagree": 0}, "mean_difference": -0.457, "mean_absolute_difference_as_percent_of_the_mean_size": 25.0, "mean_absolute_difference_in_changes_between_members_as_percent_of_their_mean_size": 17.4}}}]}